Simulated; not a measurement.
{"material": "amorphous Si₇₉Ti₁₆Mg₅ oxide", "nominal_atomic_percent": {"Mg": 1.69, "O": 66.1, "Si": 26.78, "Ti": 5.42}, "how_its_cells_were_made": "The learned potential PET-MAD-S 1.6 cooled 6 melts of about 101 atoms (starting temperature 4100 to 4500 K) at 90 to 99 K/ps, with its pressure corrected to DFT's, to 45% of their starting temperature, and then to 300 K in a few ps. VASP, in r²SCAN+rVV10 without spin, then relaxed each glass's atoms and volume at 0 K. Springs kept the hot anions from pairing. So fast a quench leaves more disorder than a real glass has, and the composition may really crystallise or unmix.", "cell": "Number 4 of 6. One cell's values scatter about the glass's.", "atoms_in_the_cell": {"Mg": 2, "O": 68, "Si": 27, "Ti": 6}, "structure": {"method": "A learned potential's quench, last relaxed in r²SCAN+rVV10 by our DFT code.", "cubic_cell_side_angstrom": 11.577, "positions_angstrom": {"Mg": [[2.66, 10.34, 0.18], [2.94, 1.96, 10.16]], "O": [[0.36, 0.1, 9.04], [5.05, 8.13, 0.8], [8.1, 6.86, 6.14], [4.02, 4.69, 5.72], [10.66, 1.83, 3.16], [8.98, 4.38, 4.82], [8.2, 5.74, 8.57], [10.81, 10.92, 3.69], [6.46, 5.21, 4.63], [1.97, 10.59, 1.9], [1.75, 7.94, 6.21], [8.69, 6.8, 3.27], [2.76, 11.09, 4.56], [3.42, 11.38, 10.36], [6.6, 1.8, 2.12], [4.45, 6.22, 3.54], [2.09, 1.94, 3.66], [8.35, 1.8, 7.24], [3.33, 5.49, 8.24], [8.07, 0.93, 0.14], [10.16, 2.55, 0.48], [1.9, 6.46, 3.9], [6.66, 8.62, 3.55], [10.12, 5.21, 6.94], [7.24, 0.51, 9.19], [1.57, 5.46, 6.29], [3.94, 3.54, 10.02], [3.24, 0.98, 8.28], [0.57, 8.84, 4.0], [9.77, 7.75, 7.89], [1.2, 8.06, 8.83], [10.21, 8.72, 2.23], [8.67, 0.12, 2.46], [9.42, 8.96, 4.71], [1.26, 2.45, 10.98], [3.58, 1.63, 5.8], [9.6, 7.35, 10.4], [7.14, 4.12, 6.83], [0.46, 9.97, 7.01], [0.48, 7.28, 11.26], [1.13, 1.0, 6.72], [5.14, 10.54, 8.43], [10.0, 6.34, 1.1], [10.24, 9.75, 9.51], [10.22, 0.1, 7.01], [8.91, 0.78, 4.89], [9.5, 1.66, 9.66], [7.71, 10.85, 6.8], [2.37, 3.27, 7.37], [6.87, 2.66, 4.61], [2.85, 8.39, 11.04], [3.36, 8.56, 3.22], [7.43, 3.23, 9.25], [0.91, 9.85, 10.81], [7.91, 8.13, 1.13], [11.09, 4.95, 10.74], [2.78, 9.89, 8.03], [11.51, 3.8, 4.9], [7.79, 9.05, 9.18], [4.85, 3.62, 3.35], [4.72, 1.07, 3.64], [5.74, 5.17, 8.9], [2.96, 6.64, 1.44], [10.58, 0.03, 11.38], [11.13, 6.39, 4.98], [4.14, 6.14, 10.68], [0.66, 3.84, 1.93], [6.48, 10.74, 1.42]], "Si": [[7.11, 4.56, 8.38], [9.07, 6.38, 7.36], [3.65, 11.02, 8.8], [9.3, 8.46, 9.27], [2.54, 1.73, 7.01], [3.83, 7.25, 0.21], [0.15, 11.49, 7.43], [9.57, 1.31, 11.25], [2.87, 4.75, 6.89], [10.64, 9.31, 3.68], [1.32, 8.3, 10.41], [1.14, 6.68, 5.31], [10.66, 6.42, 11.2], [5.78, 2.28, 3.44], [11.26, 10.77, 10.2], [8.12, 1.84, 8.84], [4.26, 4.99, 9.52], [7.44, 4.07, 5.24], [7.4, 0.51, 1.55], [4.89, 4.92, 4.35], [1.58, 8.92, 7.48], [10.44, 4.92, 5.37], [9.76, 0.56, 3.55], [3.25, 1.03, 4.33], [8.78, 0.46, 6.44], [3.14, 6.98, 3.02], [9.21, 7.49, 1.89]], "Ti": [[6.95, 10.51, 8.42], [0.13, 3.49, 0.18], [0.52, 2.88, 3.42], [6.43, 8.93, 1.78], [2.07, 9.84, 3.44], [8.02, 7.82, 4.58]]}}, "density": {"method": "The volume that VASP's r²SCAN+rVV10 gave after the learned potential's quench.", "known_error": "It was 4% from the measured density (root mean square) in 45 oxide glasses and dense films.", "g_per_cm3": 2.34}, "thermal_conductivity": {"method": "Calculated by the harmonic theory of Allen and Feldman, in r²SCAN+rVV10 without spin, by our plane-wave PAW DFT code. That relaxed the cell's atoms again at its volume, to 0.003 eV/Å, and found its force constants by perturbation theory, at 500 eV and Γ. They were interpolated to 4×4×4 wavevectors, with the long-ranged forces of the Born charges. A mode's diffusivity sums its couplings to the others by the heat flux, and we gave that sum's delta function a Gaussian's standard deviation of 1.4 meV, which is four spacings of the lower half of the modes. The modes have Bose–Einstein statistics, and the structure is frozen at every temperature. Anharmonicity, the long free paths of sound waves, any electrons' heat and a film's interfaces are left out.", "known_error": "It usually reads low, and it failed its check on films. For about 55 bulk oxide glasses at room temperature, it gave a median 0.8 of the measured value, and 0.65 to 1.1 for eight in ten. About a quarter of those were measured as diffusivities, which we multiplied by our own heat capacities. For 19 oxide and nitride films the median was 0.8 too, but that range was 0.5 to 1.6, and it predicted the changes between one laboratory's films no better than assuming none. In–Zn and In–Ga–Zn oxides read 0.45 to 0.75, and no oxide of Hf or Zr could be checked. Other temperatures are nearly unchecked, and the cold values can be much lower still, as Si₃N₄'s was at 100 K.", "at_300_k_w_per_m_k": 0.847, "along_x_y_and_z_at_300_k_w_per_m_k": [0.876, 0.858, 0.808], "by_temperature_w_per_m_k": {"100 K": 0.449, "150 K": 0.603, "200 K": 0.71, "250 K": 0.788, "300 K": 0.847, "400 K": 0.931, "500 K": 0.985, "600 K": 1.02}}, "dielectric_response": {"method": "Perturbation theory in r²SCAN+rVV10 by our DFT code, on a shifted 2×2×2 mesh, with the ions' part from the harmonic modes at Γ. One soft mode can dominate that part in a cell.", "known_error": "These weren't themselves checked against measurements. In 356 oxide cells both constants were a median 2% above those of a method in VASP, whose static constant erred by about 25% against measured oxides. That one was 1.6 to 1.8 times too high for five of nine films with much La or Zr, and only 0.4 to 0.6 of the four highest measured constants, those of Nb₂O₅, SrTa₂O₆, LaLuO₃ and a bismuth borate.", "electronic_dielectric_constant": 2.39, "static_dielectric_constant": 4.61, "mean_born_charges_e": {"Mg": 2.09, "O": -1.71, "Si": 3.35, "Ti": 3.59}}, "run_times": ["r²SCAN+rVV10 relaxation, perturbation theory with a field and Allen–Feldman sums in our DFT code (103 atoms): 565 s on 16 vCPUs (Intel Xeon)."]}